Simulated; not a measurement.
{"formula": "Ba2LaAg3O6", "space_group": "P4/mmm", "property": "orbital make-up of the electronic states", "method": {"name": "r²SCAN, with Löwdin's projections of the states", "program": "our DFT code", "known_error": "In our tests on 61 crystals, our DFT code and VASP agreed within 0.05 eV on a centre and 1 point on a share nine times in ten, but another choice of orbitals often changes a share by 10 to 60% of itself, and typically moves a centre by 0.1 eV, or by 0.3 for an early metal's d and 0.7 for a metal's p."}, "notes": ["Our DFT code projects the states on free atoms' orbitals, made orthogonal by Löwdin's method, and our own script averages over energy, so counts and shares are approximate.", "A shell's centre is the mean energy of the middle 80% of its filled states, over all its element's atoms, and its marks are the means around their 10% and 90% points. Its count includes its share of the bonds, so a formally empty shell has one too.", "What a shell has below the lowest energy that is counted, as in the 2s bands of N, O and F, is left out, so its count can be short.", "Energies are from the Fermi level, and states are counted down to −12 eV, or −17 for Ba 5p. A shell may have gaps between its marks, so its centre is a mean and needn't be a level. Weight in a distant band can pull a mark far out, and the centre too.", "Densities of states are of both spins, and are converged to about 5%, except beside narrow peaks and in dips. Those at the Fermi level are averaged over about 0.1 eV, so beside a steep edge they take in its tail.", "The rest of the states lies in shells that aren't named, such as most elements' outer s, or in no orbital, as between the atoms. Most metals' empty p shells aren't projected on, so their neighbours' counts and shares take in part of that weight.", "The empty d shell of Ba is projected on for the shares, and not for the counts.", "The d shells of Ba and La are wide enough to take in part of the neighbours' states, so their weight in the filled states and at the Fermi level can be too high.", "The f shell of La is empty in the free atom, so its count is mixed in from other states, and its weight in the filled states and at the Fermi level depends much on the projection.", "These states are calculated without spin–orbit coupling, which would split Ba 5p."], "caution": "The crystal's structure or ground state is in some doubt; see the notes after the results.", "structure": {"cell": {"a": 4.118, "c": 12.474}, "sites": [["Ag", "1a", 0, 0, 0], ["Ag", "2g", 0, 0, 0.3626], ["Ba", "2h", 0.5, 0.5, 0.2007], ["La", "1d", 0.5, 0.5, 0.5], ["O", "2g", 0, 0, 0.162], ["O", "4i", 0, 0.5, 0.3766]], "relaxed_in": "r²SCAN", "starting_structure": "a calculated one from the Alexandria database"}, "values": {"filled_shells": {"Ag 4d": {"electrons_per_atom": 9.4, "centre_eV": -4.05, "lower_mark_eV": -5.9, "upper_mark_eV": -1.6}, "Ba 5p": {"electrons_per_atom": 5.9, "centre_eV": -12.5, "lower_mark_eV": -12.7, "upper_mark_eV": -12.3}, "La 5d": {"electrons_per_atom": 1.2, "centre_eV": -3.93, "lower_mark_eV": -6.0, "upper_mark_eV": -2.0}, "La 4f": {"electrons_per_atom": 0.2, "centre_eV": -2.64, "lower_mark_eV": -5.1, "upper_mark_eV": -1.3}, "O 2p": {"electrons_per_atom": 5.1, "centre_eV": -2.93, "lower_mark_eV": -5.8, "upper_mark_eV": -1.1}}, "states_at_the_fermi_level_per_eV_per_atom": 0.12, "mean_states_per_eV_per_atom_in_ranges_from_the_fermi_level": {"−1.5 to 0 eV": 0.48, "−0.3 to 0 eV": 0.14, "0 to 0.3 eV": 0.1, "0 to 1.5 eV": 0.078}, "shares_at_the_fermi_level_percent": {"O 2p": 46, "Ag 4d": 41, "La 5d": 1, "La 4f": 1, "the rest": 11}, "states_at_the_fermi_level_per_eV_per_atom_of_its_element": {"Ag 4d": 0.19, "Ba 5d": 0.002, "La 5d": 0.016, "La 4f": 0.007, "O 2p": 0.11}}, "ground_state": {"method": "r²SCAN", "program": "our DFT code", "energy_above_hull_meV_per_atom": 81, "magnetic_order": "none"}, "notes_on_the_results": {"notes": ["Within 1.5 eV of the Fermi level the density of states, per eV and atom and averaged over about 0.1 eV, is highest (1.04) at the lower end of that range. Within 1.5 eV of the Fermi level it is lowest (0.060) at the upper end of that range.", "The remaining notes are on the crystal's structure and ground state.", "By the formula's charges, there are holes on its Ag or its anions, which r²SCAN may spread too far. So the real crystal may have moments or a gap, as most other salts with such holes do in our calculations."]}, "run_times": {"this_property": ["Our DFT code, r²SCAN single point with density of states, 2 runs (12 atoms, 243 k-points, 1,536-point k-mesh for the density of states): 15 s each on 16 vCPUs (AMD EPYC).", "Of these, the runs added for the analysis of the shells (methods run: r²SCAN) used 4.0 vCPU-minutes.", "Of these, the runs added for the analysis of the Fermi level (methods run: r²SCAN) used 4.0 vCPU-minutes.", "A calculation may also rest on runs that weren't added for it."]}}